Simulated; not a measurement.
{"formula": "Cs2Sb2B2O7", "space_group": "P-3m1", "property": "electric field gradients and quadrupole couplings", "method": {"name": "r²SCAN", "program": "dft", "known_error": "In our tests on 74 crystals, 83 quadrupole couplings of various elements lay typically 10% from the measured ones, and within 25% four times in five, though small ones can be far off."}, "notes": ["The gradients are for atoms at rest. Vzz is the tensor's principal value of largest size. A coupling is the size of eQVzz/h, for the isotope's tabulated quadrupole moment Q (Stone, IAEA, INDC(NDS)-0833, 2021). A site's number counts its element's sites in the structure's order.", "Spin–orbit coupling is left out, which can move the gradients at and beside Sb. In our tests it moved some heavy elements' by next to nothing, and Bi's in Bi₂Se₃ by over half.", "The remaining notes are on the crystal's structure and ground state.", "The gap in r²SCAN is typically 20 to 30% too narrow, by our tests."], "values": {"sites": {"Cs": {"Vzz_1e21_V_per_m2": 7.42, "asymmetry": 0.0, "isotope": "133Cs", "quadrupole_coupling_size_MHz": 0.616, "highest_NQR_line_MHz": 0.132}, "Sb": {"Vzz_1e21_V_per_m2": -31.1, "asymmetry": 0.0, "Vzz_axis": "along c", "isotope": "121Sb", "quadrupole_coupling_size_MHz": 409, "highest_NQR_line_MHz": 123}, "B": {"Vzz_1e21_V_per_m2": 0.059, "asymmetry": 0.0, "isotope": "11B", "quadrupole_coupling_size_MHz": 0.058, "highest_NQR_line_MHz": 0.029}, "O1": {"Vzz_1e21_V_per_m2": 12.5, "asymmetry": 0.0, "isotope": "17O", "quadrupole_coupling_size_MHz": 7.75, "highest_NQR_line_MHz": 2.32}, "O2": {"Vzz_1e21_V_per_m2": 9.79, "asymmetry": 0.51, "isotope": "17O", "quadrupole_coupling_size_MHz": 6.06, "highest_NQR_line_MHz": 1.74}}}, "structure": {"cell": {"a": 5.245, "c": 9.227}, "sites": [["Cs", "2d", "1/3", "2/3", 0.3735], ["Sb", "2d", "1/3", "2/3", 0.8984], ["B", "2c", 0, 0, 0.156], ["O", "1a", 0, 0, 0], ["O", "6i", 0.1529, 0.8471, 0.7821]], "relaxed_in": "r²SCAN", "starting_structure": "a calculated one from the Open Quantum Materials Database"}, "ground_state": {"method": "r²SCAN", "program": "dft", "energy_above_hull_meV_per_atom": 44, "magnetic_order": "none"}, "notes_on_the_results": {"notes": ["By Löwdin's projections, Sb's p orbital along the axis of Vzz holds 0.89 electrons, and the two across it 0.56 each on average. These counts move charge from anions to cations, so they compare only between sites with like neighbours, and to about 0.03 electron. In our tests such counts followed large changes of a gradient, but not always those of about 10%."]}, "run_times": {"this_property": ["r²SCAN single point with electric field gradients (13 atoms, 196 k-points): 22 s on 4 vCPUs (Intel Xeon).", "r²SCAN single point (13 atoms, 196 k-points): 19 s on 4 vCPUs (Intel Xeon).", "Together these used 2.7 vCPU-minutes."]}}